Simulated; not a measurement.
{"formula": "Tl3Sr2UTe6", "space_group": "C2/m", "property": "electric field gradients and quadrupole couplings", "method": {"name": "r²SCAN+rVV10", "program": "dft", "known_error": "In our tests on 74 crystals, none a known magnet or with a U, 83 quadrupole couplings lay typically 10% from the measured ones, but small ones can be far off, and in four salts with nearly degenerate d orbitals Fe's Mössbauer splittings were mostly 1.6 to 3 times too large."}, "notes": ["The gradients are for atoms at rest. Vzz is the tensor's principal value of largest size. A coupling is the size of eQVzz/h, for the isotope's tabulated quadrupole moment Q (Stone, IAEA, INDC(NDS)-0833, 2021). A site's number counts its element's sites in the structure's order.", "Spin–orbit coupling is left out, which can move the gradients at and beside Tl, U and Te. In our tests it moved some heavy elements' by next to nothing, and Bi's in Bi₂Se₃ by over half.", "We haven't compared a gradient at Tl1 and Tl2 with measurement, so the known error doesn't cover it.", "The gradients are those of the magnetic state, whose order, uneven filling of the orbitals or slight distortion can give a site a gradient or an asymmetry that the structure's symmetry forbids. Where it makes a site's atoms differ, the largest is given. An NQR line leaves out the hyperfine field of that order, which would split it.", "The remaining notes are on the crystal's structure and ground state.", "A partly filled 5f shell has several states in r²SCAN, and a calculation can end in one that is up to 0.1 eV per atom above the lowest, with another gap and another ranking of the magnetic orders.", "The ground state's moments on uranium are the spins alone, without the orbital moments that spin–orbit coupling brings. The real moments on uranium, and their order, may be quite different, or they may vanish.", "With moments on an open 5f shell, the gap in r²SCAN+rVV10 was typically one to two thirds of HSE06's in our tests, both without spin–orbit coupling, which may narrow them.", "r²SCAN+rVV10 can choose the wrong magnetic order, or give one to a crystal that really has none."], "caution": "The crystal's structure or ground state is in some doubt; see the notes after the results.", "values": {"sites": {"Tl1": {"Vzz_1e21_V_per_m2": 11.8, "asymmetry": 0.26}, "Tl2": {"Vzz_1e21_V_per_m2": -4.8, "asymmetry": 0.09}, "Sr": {"Vzz_1e21_V_per_m2": 1.08, "asymmetry": 0.71, "Vzz_axis": "at 63° to its shortest bond (to Te)", "isotope": "87Sr", "quadrupole_coupling_size_MHz": 7.97, "highest_NQR_line_MHz": 1.27}, "U": {"Vzz_1e21_V_per_m2": null}, "Te1": {"Vzz_1e21_V_per_m2": 5.55, "asymmetry": 0.4}, "Te2": {"Vzz_1e21_V_per_m2": 6.33, "asymmetry": 0.42}}}, "structure": {"cell": {"a": 8.012, "b": 13.77, "c": 8.375, "beta": 108.32}, "sites": [["Tl", "2a", 0, 0, 0], ["Tl", "4g", 0, 0.3282, 0], ["Sr", "4h", 0, 0.165, 0.5], ["U", "2d", 0, 0.5, 0.5], ["Te", "4i", 0.2736, 0, 0.7314], ["Te", "8j", 0.2263, 0.3474, 0.7216]], "relaxed_in": "r²SCAN+rVV10", "starting_structure": "a calculated one from the Alexandria database"}, "ground_state": {"method": "r²SCAN+rVV10", "program": "dft", "energy_above_hull_meV_per_atom": 18, "magnetic_order": "antiferromagnetic"}, "notes_on_the_results": {"notes": ["In 10²¹ V/m², Vzz comes out as +5.04 (asymmetry 0.61) at U. That isn't given as a value, since the f shell may be partly filled, and this calculation can't be relied on for which of its orbitals are filled.", "The remaining notes are on the crystal's structure and ground state.", "The ground state's band edges weren't searched for again with spin–orbit coupling, so its gap with that may be too wide."]}, "run_times": {"this_property": ["r²SCAN+rVV10 single point with electric field gradients (24 atoms, 50 k-points, spin-polarised): 79 s on 16 vCPUs (AMD EPYC)."]}}